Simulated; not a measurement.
{"subject": "Diffusion of Pd in place of Cu, with one Cu vacancy, along the (112)[1-10] symmetric tilt boundary of CuAl2 (θ phase)", "series": ["Vacancies, alone or with a guest, diffusing along the (112)[1-10] symmetric tilt boundary of CuAl2 (θ phase), in which the moving element changes", "Diffusion of Pd in place of Cu, with one Cu vacancy, along grain boundaries of CuAl2 (θ phase), in which the boundary changes"], "method": "Plane-wave PAW r²SCAN, at a cutoff of 450 eV, with no spin–orbit coupling, zero-point energy, tunnelling or entropy. The periodic cell has 138 sites and one defect, 9.8 Å from its images. Its size is fixed, as are the atoms at its second boundary, 12.1 Å away. The perfect crystal's cell has 96 sites, and meshes that are about as dense. A learned potential proposed the defect's forms and the hops between them, some of several atoms at once, within about 4.5 Å of the boundary. An optimiser of ours then relaxed on r²SCAN's forces the forms that might be lowest, and the forms and saddles of the lowest routes, aiming at 0.03 eV/Å, on 6 k-points and with a Gaussian smearing of 0.25 eV. Those runs had no spin. It passed by those of the host's hops that the potential, corrected by the case's DFT results, put about 0.3 eV or more under their route's top. Hops in which atoms pass from site to site in a ring round the cell, or that take an antisite about half its width from the rest of the defect, were left out. Each relaxed hop was traced from end to end, in steps that move no atom by more than about 1 Å, so a short one may have no points but its ends and its top. No frequencies were calculated. Each energy is a single point on 31 k-points, with a search for lower electronic states, extrapolated from a smearing of 0.15 eV. There the program solves a few k-points and interpolates to the rest, and the search's trials take a coarser mesh. The other methods are such single points on r²SCAN's deciding structures, on 31 k-points, scaled to their own volume of CuAl2: PBEsol (360 eV, lengths × 1.0011) and RPBE (360 eV, lengths × 1.0199). Lengths, charges and moments are r²SCAN's. A route is a chain of hops that carries Pd on without end, at least partly along the named direction, and its migration barrier is its highest point over that defect's lowest form. A guest and its vacancy or extra atom travel together, within about half the cell's width, so routes on which they part are left out. Of the host's atoms only Cu was sent from site to site, so forms and routes with antisites weren't sought, though any that turned up count. They could raise or lower the barrier. Each migration barrier counts from the lowest state in its own cell, so where the boundary binds the mover it can have a higher one than the crystal and still carry more.", "known_errors": "In random cases without a gap, a second search, twice as hard and on another potential, changed the easiest direction's value by 0.03 eV on average (2% of the mean value), and by over 0.1 eV in 4 of 32, and the other direction's by 0.02 eV on average (1% of the mean value), and by over 0.1 eV in 3 of 32. In tests, mostly of metals' grain boundaries, a new search in a cell of about twice the area changed the easiest direction's value by 0.15 eV on average (8% of the mean value), and by over 0.1 eV in 7 of 12, and the other direction's by 0.13 eV on average (6% of the mean value), and by over 0.1 eV in 3 of 11. One ordered boundary or interface at 0 K isn't a real one, which is more disordered and has many routes. ", "lab_check": "Too few measurements could be compared to pass or fail our migration barriers in conducting compounds. The mean error of r²SCAN was 1.56 eV for 3 loosely measured activation energies of guests in films of TiN (205% of their size, with all of ours too high). Such measurements disagree widely, and a film may have open gaps between its grains.", "clean_boundary": {"method": "r²SCAN", "crystal": "θ phase", "disorientation_deg": 59.03, "energy_J_m2": 0.232, "excess_volume_A": 0.06, "roomiest_hole_radius_A": 2.33, "roomiest_hole_radius_in_the_bulk_A": 1.85, "repeat_in_coincidence_cells": 2, "found_by": "A search of 14,672 trials on interatomic potentials, ranked by the learned PET-MAD, varied the grains' slide, the boundary's number of atoms and its repeat, at the crystal's composition. r²SCAN relaxed the lowest candidates, and this is the lowest of those that ended soundly, or the simplest that ties with it."}, "doubts": ["At the boundary a lone Cu vacancy's lowest route passes through antisites in r²SCAN. Those weren't sought systematically beside the guest, so the guest's barrier may be too high, and its values don't compare with that vacancy's.", "Some of these results are doubtful; see the notes after them."], "in_the_perfect_crystal": [{"defect": "Pd in place of Cu, with one Cu vacancy", "searched": {"PET-MAD": {"starts": 111, "forms": 52, "paths": 247}, "r²SCAN": {"forms": 6, "paths": 4, "further_tops_looked_at": 3}}, "forms": [{"form": "A", "Pd": {"neighbours_A": {"Al": [2.52, 2.52, 2.52, 2.53, 2.6, 2.6, 2.61, 2.61], "Cu": [2.57]}, "next_atom_beyond_those_A": 4.1, "Voronoi_volume_A3": 13.9, "from_the_nearest_Cu_site_A": 0.12, "Bader_charge_e": -3.35}, "emptiest_Cu_site_before_it_was_emptied": {"neighbours_A": {"Cu": [2.4, 2.4], "Al": [2.56, 2.56, 2.56, 2.56, 2.56, 2.56, 2.56, 2.56]}, "next_atom_beyond_those_A": 4.24, "Voronoi_volume_A3": 12.1}, "nearest_atom_to_that_site_now_A": 2.28, "Pd_to_that_A": 2.28, "over_the_lowest_form_eV": {"r²SCAN": 0.0}}, {"form": "B", "Pd": {"neighbours_A": {"Al": [2.57, 2.57, 2.57, 2.57, 2.57, 2.57, 2.57, 2.57], "Cu": [2.57, 2.58]}, "next_atom_beyond_those_A": 4.23, "Voronoi_volume_A3": 12.7, "from_the_nearest_Cu_site_A": 0.0, "Bader_charge_e": -3.25}, "emptiest_Cu_site_before_it_was_emptied": {"neighbours_A": {"Cu": [2.4, 2.4], "Al": [2.56, 2.56, 2.56, 2.56, 2.56, 2.56, 2.56, 2.56]}, "next_atom_beyond_those_A": 4.24, "Voronoi_volume_A3": 12.1}, "nearest_atom_to_that_site_now_A": 2.22, "Pd_to_that_A": 4.8, "over_the_lowest_form_eV": {"r²SCAN": 0.07}}, {"form": "C", "Pd": {"neighbours_A": {"Cu": [2.47, 2.47], "Al": [2.58, 2.58, 2.58, 2.58, 2.58, 2.58, 2.58, 2.62]}, "next_atom_beyond_those_A": 4.24, "Voronoi_volume_A3": 12.7, "from_the_nearest_Cu_site_A": 0.0, "Bader_charge_e": -3.09}, "emptiest_Cu_site_before_it_was_emptied": {"neighbours_A": {"Cu": [2.4, 2.4], "Al": [2.56, 2.56, 2.56, 2.56, 2.56, 2.56, 2.56, 2.56]}, "next_atom_beyond_those_A": 4.24, "Voronoi_volume_A3": 12.1}, "nearest_atom_to_that_site_now_A": 2.33, "Pd_to_that_A": 4.88, "over_the_lowest_form_eV": {"r²SCAN": 0.16}}, {"form": "D", "Pd": {"neighbours_A": {"Al": [2.52, 2.54, 2.55, 2.58, 2.6, 2.61, 2.61, 2.63], "Cu": [2.59, 2.64]}, "next_atom_beyond_those_A": 4.07, "Voronoi_volume_A3": 13.0, "from_the_nearest_Cu_site_A": 0.12}, "antisites": ["Al on Cu, 2.6 Å from the empty site", "Cu on Al, 2.9 Å from the empty site"], "atoms_between_sites": ["Al"], "element_of_the_empty_site": "Al", "emptiest_Cu_site_before_it_was_emptied": {"neighbours_A": {"Cu": [2.4, 2.4], "Al": [2.56, 2.56, 2.56, 2.56, 2.56, 2.56, 2.56, 2.56]}, "next_atom_beyond_those_A": 4.24, "Voronoi_volume_A3": 12.1}, "nearest_atom_to_that_site_now_A": 0.53, "Pd_to_that_A": 4.83, "host_atoms_well_off_their_sites": 3, "over_the_lowest_form_eV": {"r²SCAN": 1.03}}], "main_hops": [{"hop": 1, "between_forms": ["A", "A"], "atoms_that_move_A": [["Pd", 2.15]], "Pd_at_the_top": {"neighbours_A": {"Al": [2.48, 2.48, 2.48, 2.49]}, "next_atom_beyond_those_A": 3.1, "Voronoi_volume_A3": 16.0, "Bader_charge_e": -2.24}, "top_over_its_two_ends_eV": {"r²SCAN": [0.89, 0.89]}, "top_over_the_lowest_form_eV": {"r²SCAN": 0.89}}, {"hop": 2, "between_forms": ["one that isn't listed", "one that isn't listed"], "atoms_that_move_A": [["Cu", 2.27]], "Cu_at_the_top": {"neighbours_A": {"Cu": [2.4, 2.89], "Al": [2.44, 2.45, 2.59, 2.65, 2.66]}, "next_atom_beyond_those_A": 3.14, "Voronoi_volume_A3": 16.4}, "top_over_the_lowest_form_eV": {"r²SCAN": 1.41}}, {"hop": 3, "between_forms": ["D", "C"], "atoms_that_move_A": [["Cu", 3.08], ["Al", 2.08], ["Al", 1.83]], "Cu_at_the_top": {"neighbours_A": {"Al": [2.39, 2.41, 2.64, 2.66, 2.73], "Pd": [2.51], "Cu": [2.7]}, "next_atom_beyond_those_A": 3.18, "Voronoi_volume_A3": 16.4}, "top_over_its_two_ends_eV": {"r²SCAN": [0.46, 1.33]}, "top_over_the_lowest_form_eV": {"r²SCAN": 1.49}}], "lowest_route_in_any_direction": {"hops_in_a_repeat": 22, "repeat_A": 4.8, "highest_hop": 3, "migration_barrier_eV": {"r²SCAN": 1.49, "PBEsol": 1.52, "RPBE": 1.27}}}], "at_the_boundary": [{"defect": "Pd in place of Cu, with one Cu vacancy", "searched": {"PET-MAD": {"starts": 716, "forms": 572, "paths": 373}, "r²SCAN": {"forms": 47, "paths": 31, "further_tops_looked_at": 14}}, "forms": [{"form": "A", "Pd": {"height_A": 1.48, "neighbours_A": {"Al": [2.49, 2.52, 2.58, 2.61, 2.62, 2.65, 2.69, 2.77, 2.84], "Cu": [2.62, 2.83]}, "next_atom_beyond_those_A": 3.98, "Voronoi_volume_A3": 13.5, "from_the_nearest_Cu_site_A": 0.14}, "emptiest_Cu_site_before_it_was_emptied": {"height_A": 0.07, "neighbours_A": {"Al": [2.41, 2.54, 2.56, 2.61, 2.66, 2.69, 2.83, 2.87, 2.92], "Cu": [2.5, 2.89]}, "next_atom_beyond_those_A": 3.44, "Voronoi_volume_A3": 13.9}, "nearest_atom_to_that_site_now_A": 1.55, "Pd_to_that_A": 4.99, "host_atoms_well_off_their_sites": 3, "over_the_lowest_form_eV": {"r²SCAN": 0.0}}, {"form": "B", "Pd": {"height_A": 1.78, "neighbours_A": {"Al": [2.51, 2.57, 2.58, 2.63, 2.64, 2.65, 2.69, 2.74, 2.83], "Cu": [2.65, 2.83]}, "next_atom_beyond_those_A": 3.86, "Voronoi_volume_A3": 13.7, "from_the_nearest_Cu_site_A": 0.09}, "emptiest_Cu_site_before_it_was_emptied": {"height_A": 0.21, "neighbours_A": {"Al": [2.39, 2.44, 2.45, 2.52, 2.56, 2.6, 2.69], "Cu": [2.52, 2.74, 2.98]}, "next_atom_beyond_those_A": 3.19, "Voronoi_volume_A3": 13.1}, "nearest_atom_to_that_site_now_A": 2.09, "Pd_to_that_A": 4.8, "over_the_lowest_form_eV": {"r²SCAN": 0.03}}, {"form": "C", "Pd": {"height_A": 1.78, "neighbours_A": {"Al": [2.51, 2.57, 2.58, 2.62, 2.64, 2.65, 2.69, 2.76, 2.82], "Cu": [2.64, 2.82]}, "next_atom_beyond_those_A": 3.86, "Voronoi_volume_A3": 13.7, "from_the_nearest_Cu_site_A": 0.12}, "emptiest_Cu_site_before_it_was_emptied": {"height_A": 0.21, "neighbours_A": {"Al": [2.39, 2.44, 2.45, 2.52, 2.56, 2.6, 2.69], "Cu": [2.52, 2.74, 2.98]}, "next_atom_beyond_those_A": 3.19, "Voronoi_volume_A3": 13.1}, "nearest_atom_to_that_site_now_A": 2.12, "Pd_to_that_A": 4.97, "over_the_lowest_form_eV": {"r²SCAN": 0.03}}, {"form": "D", "Pd": {"height_A": 1.52, "neighbours_A": {"Al": [2.48, 2.51, 2.52, 2.55, 2.64, 2.67, 2.68, 2.7, 2.74], "Cu": [2.58]}, "next_atom_beyond_those_A": 3.97, "Voronoi_volume_A3": 13.2, "from_the_nearest_Cu_site_A": 0.12}, "emptiest_Cu_site_before_it_was_emptied": {"height_A": 0.21, "neighbours_A": {"Al": [2.39, 2.44, 2.45, 2.52, 2.56, 2.6, 2.69], "Cu": [2.52, 2.74, 2.98]}, "next_atom_beyond_those_A": 3.19, "Voronoi_volume_A3": 13.1}, "nearest_atom_to_that_site_now_A": 2.14, "Pd_to_that_A": 2.81, "over_the_lowest_form_eV": {"r²SCAN": 0.11}}, {"form": "E", "Pd": {"height_A": 2.44, "neighbours_A": {"Al": [2.42, 2.51, 2.52, 2.52, 2.65, 2.86, 3.05], "Cu": [2.65, 2.86, 2.87, 2.96]}, "next_atom_beyond_those_A": 3.44, "Voronoi_volume_A3": 14.5, "from_the_nearest_Cu_site_A": 2.64}, "emptiest_Cu_site_before_it_was_emptied": {"height_A": 1.85, "neighbours_A": {"Al": [2.49, 2.52, 2.52, 2.56, 2.56, 2.61, 2.68, 2.76, 2.94], "Cu": [2.53, 2.72]}, "next_atom_beyond_those_A": 3.91, "Voronoi_volume_A3": 13.0}, "nearest_atom_to_that_site_now_A": 2.13, "Pd_to_that_A": 3.1, "host_atoms_well_off_their_sites": 1, "over_the_lowest_form_eV": {"r²SCAN": 1.46}}, {"form": "F", "Pd": {"height_A": 2.37, "neighbours_A": {"Al": [2.41, 2.42, 2.44, 2.58, 2.7, 2.75, 3.13], "Cu": [2.73, 2.77, 2.86, 2.9]}, "next_atom_beyond_those_A": 3.75, "Voronoi_volume_A3": 14.4, "from_the_nearest_Cu_site_A": 2.56}, "emptiest_Cu_site_before_it_was_emptied": {"height_A": 1.54, "neighbours_A": {"Al": [2.43, 2.48, 2.53, 2.54, 2.66, 2.66, 2.7, 2.71, 3.12], "Cu": [2.51, 2.74]}, "next_atom_beyond_those_A": 4.03, "Voronoi_volume_A3": 13.1}, "nearest_atom_to_that_site_now_A": 2.02, "Pd_to_that_A": 6.03, "over_the_lowest_form_eV": {"r²SCAN": 2.11}}], "main_hops": [{"hop": 1, "between_forms": ["one that isn't listed", "F"], "atoms_that_move_A": [["Pd", 1.66]], "Pd_at_the_top": {"height_A": 1.56, "neighbours_A": {"Al": [2.43, 2.45, 2.49, 2.51, 2.7, 2.88], "Cu": [2.56, 2.61]}, "next_atom_beyond_those_A": 3.13, "Voronoi_volume_A3": 14.9}, "top_over_the_lowest_form_eV": {"r²SCAN": 2.35}}, {"hop": 2, "between_forms": ["one that isn't listed", "one that isn't listed"], "atoms_that_move_A": [["Cu", 4.25]], "Cu_at_the_top": {"height_A": 2.55, "neighbours_A": {"Al": [2.33, 2.35, 2.35, 2.56, 2.68], "Cu": [2.62]}, "next_atom_beyond_those_A": 3.0, "Voronoi_volume_A3": 15.6}, "top_over_the_lowest_form_eV": {"r²SCAN": 2.36}}, {"hop": 3, "between_forms": ["F", "E"], "atoms_that_move_A": [["Cu", 2.7]], "Cu_at_the_top": {"height_A": 0.22, "neighbours_A": {"Al": [2.34, 2.44, 2.5, 2.54, 2.65, 2.91], "Cu": [2.5]}, "next_atom_beyond_those_A": 3.02, "Voronoi_volume_A3": 14.8}, "top_over_its_two_ends_eV": {"r²SCAN": [0.28, 0.93]}, "top_over_the_lowest_form_eV": {"r²SCAN": 2.39}}, {"hop": 4, "between_forms": ["E", "B"], "atoms_that_move_A": [["Pd", 3.16], ["Al", 1.15]], "Pd_at_the_top": {"height_A": 2.14, "neighbours_A": {"Al": [2.31, 2.42, 2.44, 2.57, 2.91], "Cu": [2.56, 2.62, 2.8]}, "next_atom_beyond_those_A": 3.1, "Voronoi_volume_A3": 14.5}, "top_over_its_two_ends_eV": {"r²SCAN": [0.94, 2.37]}, "top_over_the_lowest_form_eV": {"r²SCAN": 2.4}}], "lowest_route_along_[1-10]": {"hops_in_a_repeat": 19, "repeat_A": {"[1-10]": 8.49, "[11-1]": 4.88}, "highest_hop": 4, "migration_barrier_eV": {"r²SCAN": 2.4, "PBEsol": 2.52, "RPBE": 2.1}}, "lowest_route_along_[11-1]": {"hops_in_a_repeat": 19, "repeat_A": {"[1-10]": 8.49, "[11-1]": 4.88}, "highest_hop": 4, "migration_barrier_eV": {"r²SCAN": 2.4, "PBEsol": 2.52, "RPBE": 2.1}}}], "result": {"in the perfect crystal": {"migration_barrier_eV": {"r²SCAN": 1.49, "PBEsol": 1.52, "RPBE": 1.27}}, "along [1-10]": {"migration_barrier_eV": {"r²SCAN": 2.4, "PBEsol": 2.52, "RPBE": 2.1}}, "along [11-1]": {"migration_barrier_eV": {"r²SCAN": 2.4, "PBEsol": 2.52, "RPBE": 2.1}}, "segregation_energy_eV_negative_if_bound": {"r²SCAN": -1.12, "PBEsol": -1.16, "RPBE": -1.0}, "easiest_top_over_the_lowest_state_in_the_perfect_crystal_eV": {"r²SCAN": 1.28, "PBEsol": 1.36, "RPBE": 1.11}, "easiest_direction_less_the_perfect_crystal_eV": {"r²SCAN": 0.91, "PBEsol": 1.0, "RPBE": 0.83}, "agreement": "The methods agree on the sign. In r²SCAN, PBEsol and RPBE the migration barrier is higher along the boundary. They span 0.17 eV, or 17% of the largest.", "with_the_segregation_energy_counted": {"about": "That difference plus the segregation energy is the change in the activation energy of the flux that this defect carries, while it's dilute and in equilibrium with the perfect crystal. A strongly bound one soon fills its sites, and then gains less. Another defect may carry more.", "easiest_direction_less_the_perfect_crystal_eV": {"r²SCAN": -0.21, "PBEsol": -0.16, "RPBE": -0.16}, "agreement": "The methods agree on the sign. In r²SCAN, PBEsol and RPBE that flux has a lower activation energy along the boundary. They span 0.05 eV, or 24% of the largest."}, "log10_rates": {"about": "The common logarithm of (kT/h) exp(−E/kT), per second, with that migration barrier as E. The prefactor is assumed, and entropies and correlation are left out, so it may be off by a few powers of ten. It's for a defect that is already there.", "at_100_C": {"easiest direction": {"r²SCAN": -19.5, "PBEsol": -21.1, "RPBE": -15.5, "spread": 5.6}, "perfect crystal": {"r²SCAN": -7.2, "PBEsol": -7.6, "RPBE": -4.3, "spread": 3.3}}, "at_400_C": {"easiest direction": {"r²SCAN": -4.8, "PBEsol": -5.7, "RPBE": -2.6, "spread": 3.1}, "perfect crystal": {"r²SCAN": 2.0, "PBEsol": 1.8, "RPBE": 3.6, "spread": 1.8}}}}, "structures": {"of": "Pd in place of Cu, with one Cu vacancy, at the boundary, relaxed in r²SCAN", "cell_A": [[8.4873, 4.8752, 0.0], [0.0, 9.7504, 0.0], [0.0, 0.0, 24.1337]], "boundary_at_z_A": 12.07, "symbols": "Al Al Al Al Al Al Al Al Al Al Al Al Al Al Al Cu Cu Cu Cu Cu Cu Cu Cu Cu Cu Cu Al Al Al Al Al Al Al Al Al Al Al Al Al Al Al Al Al Al Al Al Al Al Al Al Al Al Al Al Al Al Al Al Al Al Al Al Al Al Al Al Al Al Al Al Al Al Al Al Al Al Al Al Al Al Al Al Al Al Al Al Al Al Al Al Al Al Al Al Al Al Al Al Al Al Al Al Al Cu Cu Cu Cu Cu Cu Cu Cu Cu Cu Cu Cu Cu Cu Cu Cu Cu Cu Cu Cu Cu Cu Cu Cu Cu Cu Cu Cu Cu Cu Cu Cu Cu Pd", "lowest_form_A": [[5.26, 6.21, 0.24], [5.37, 11.35, 0.3], [1.02, 3.48, 0.87], [1.04, 8.43, 1.06], [6.68, 4.68, 1.79], [3.84, 9.62, 1.83], [6.82, 9.65, 1.85], [3.94, 4.65, 1.85], [4.6, 9.84, 22.17], [7.44, 8.48, 22.81], [7.35, 13.24, 23.09], [3.24, 3.05, 23.46], [3.14, 7.98, 23.46], [8.26, 5.86, 23.91], [8.46, 10.73, 23.94], [2.21, 10.49, 0.03], [5.4, 8.66, 0.21], [7.33, 7.24, 1.54], [7.44, 12.09, 1.56], [3.24, 7.19, 1.64], [3.24, 2.31, 1.65], [5.28, 12.27, 22.18], [5.28, 7.36, 22.19], [1.08, 7.25, 22.24], [1.07, 2.35, 22.29], [2.49, 5.52, 24.07], [1.13, 5.88, 2.4], [1.08, 1.11, 2.41], [5.35, 12.14, 3.08], [5.32, 7.3, 3.1], [8.25, 13.34, 3.78], [8.25, 8.43, 3.8], [2.42, 3.55, 3.82], [2.44, 8.42, 3.83], [5.35, 4.74, 4.47], [5.36, 9.62, 4.48], [1.09, 1.24, 5.23], [1.12, 6.12, 5.24], [6.72, 7.29, 5.89], [6.72, 12.17, 5.89], [4.0, 7.28, 5.89], [4.0, 2.41, 5.9], [1.11, 8.46, 6.56], [1.11, 3.58, 6.57], [5.36, 4.93, 7.3], [5.37, 9.8, 7.3], [8.24, 11.0, 7.99], [8.25, 6.12, 8.0], [2.44, 11.0, 7.98], [2.44, 6.12, 7.97], [5.38, 7.29, 8.62], [5.37, 12.16, 8.62], [1.12, 8.64, 9.38], [1.12, 3.81, 9.4], [6.7, 9.86, 10.01], [6.67, 4.99, 9.97], [4.03, 9.87, 10.0], [4.02, 5.0, 10.01], [1.14, 6.23, 10.98], [1.15, 1.31, 10.87], [5.37, 12.73, 11.37], [5.37, 7.83, 11.38], [-0.12, 8.83, 11.87], [-0.1, 3.92, 11.92], [2.71, 8.64, 12.03], [2.69, 3.76, 12.03], [7.33, 11.1, 12.78], [7.39, 6.26, 12.81], [1.7, 9.97, 14.0], [4.85, 4.85, 13.63], [1.83, 5.07, 14.06], [4.83, 9.73, 13.64], [7.38, 8.67, 14.48], [7.39, 13.55, 14.48], [3.15, 2.45, 15.07], [3.15, 7.33, 15.1], [0.17, 1.33, 15.9], [0.17, 6.19, 15.88], [6.0, 11.01, 15.85], [6.0, 6.14, 15.85], [3.12, 9.89, 16.52], [3.14, 5.0, 16.53], [7.36, 13.39, 17.3], [7.36, 8.52, 17.28], [1.76, 7.34, 17.94], [1.78, 2.46, 17.94], [4.48, 7.34, 17.94], [4.49, 12.21, 17.94], [7.36, 6.17, 18.59], [7.36, 11.03, 18.59], [3.12, 9.71, 19.35], [3.13, 4.84, 19.36], [0.2, 3.6, 19.99], [0.21, 8.49, 20.01], [6.03, 3.66, 20.03], [6.02, 8.54, 20.05], [3.13, 7.37, 20.68], [3.13, 2.49, 20.69], [7.37, 5.95, 21.38], [7.38, 10.93, 21.4], [1.72, 4.74, 21.91], [1.75, 9.65, 21.93], [4.55, 4.92, 22.08], [7.45, 6.04, 3.76], [7.49, 10.93, 3.81], [3.23, 6.02, 3.81], [3.22, 10.91, 3.83], [7.48, 4.85, 5.87], [7.49, 9.72, 5.89], [3.23, 9.72, 5.9], [3.22, 4.84, 5.9], [7.49, 13.42, 7.98], [7.49, 8.55, 8.0], [3.24, 8.54, 7.97], [3.23, 3.68, 7.99], [3.26, 2.47, 10.08], [3.26, 7.35, 10.07], [7.48, 7.33, 10.18], [7.47, 12.22, 10.15], [3.24, 1.36, 12.38], [3.31, 6.22, 12.34], [1.06, 2.57, 13.6], [5.29, 7.29, 13.69], [5.27, 12.16, 13.68], [1.0, 8.59, 15.89], [1.0, 3.68, 15.86], [5.22, 8.57, 15.82], [5.24, 3.68, 15.81], [1.0, 9.78, 17.95], [1.01, 4.9, 17.93], [5.24, 4.89, 17.93], [5.24, 9.78, 17.95], [1.0, 1.23, 20.03], [0.99, 6.1, 20.02], [5.25, 6.12, 20.04], [5.24, 10.99, 20.06], [1.04, 7.41, 13.55]], "top_of_the_easiest_route_A": [[5.26, 6.21, 0.24], [5.37, 11.35, 0.3], [1.02, 3.48, 0.87], [1.04, 8.43, 1.06], [6.68, 4.68, 1.79], [3.84, 9.62, 1.83], [6.82, 9.65, 1.85], [3.94, 4.65, 1.85], [4.6, 9.84, 22.17], [7.44, 8.48, 22.81], [7.35, 13.24, 23.09], [3.24, 3.05, 23.46], [3.14, 7.98, 23.46], [8.26, 5.86, 23.91], [8.46, 10.73, 23.94], [2.21, 10.49, 0.03], [5.4, 8.66, 0.21], [7.33, 7.24, 1.54], [7.44, 12.09, 1.56], [3.24, 7.19, 1.64], [3.24, 2.31, 1.65], [5.28, 12.27, 22.18], [5.28, 7.36, 22.19], [1.08, 7.25, 22.24], [1.07, 2.35, 22.29], [2.49, 5.52, 24.07], [1.13, 5.89, 2.39], [1.08, 1.12, 2.41], [5.35, 12.14, 3.07], [5.32, 7.29, 3.07], [8.27, 13.35, 3.75], [8.26, 8.42, 3.77], [2.41, 3.55, 3.82], [2.44, 8.4, 3.82], [5.36, 4.75, 4.48], [5.36, 9.6, 4.41], [1.1, 1.24, 5.22], [1.13, 6.1, 5.22], [6.74, 7.28, 5.87], [6.76, 12.2, 5.77], [3.98, 7.22, 5.92], [3.95, 2.4, 5.8], [1.11, 8.45, 6.54], [1.12, 3.59, 6.57], [5.41, 4.88, 7.41], [5.36, 9.37, 7.12], [8.38, 11.02, 7.8], [8.31, 6.2, 7.88], [2.47, 10.91, 8.0], [2.58, 6.01, 8.04], [5.42, 7.2, 8.71], [5.32, 11.75, 7.99], [1.07, 8.27, 9.35], [1.17, 3.76, 9.4], [7.16, 10.27, 10.1], [7.21, 5.14, 10.06], [3.49, 9.6, 10.31], [3.9, 4.74, 10.23], [1.25, 6.18, 11.23], [1.12, 1.36, 11.18], [5.13, 11.27, 11.6], [5.35, 6.67, 11.46], [0.05, 8.59, 11.84], [0.15, 3.9, 11.98], [3.15, 7.97, 12.48], [3.12, 3.19, 12.46], [7.38, 11.02, 13.21], [7.43, 6.19, 13.17], [1.76, 9.85, 13.8], [4.48, 5.05, 13.91], [1.79, 5.01, 13.89], [4.49, 9.89, 13.91], [7.36, 8.64, 14.52], [7.33, 13.54, 14.49], [3.12, 2.45, 15.22], [3.13, 7.33, 15.23], [0.23, 1.27, 15.85], [0.23, 6.15, 15.86], [6.02, 11.07, 15.92], [6.02, 6.19, 15.92], [3.11, 9.85, 16.55], [3.12, 4.98, 16.56], [7.36, 13.39, 17.3], [7.36, 8.52, 17.31], [1.76, 7.33, 17.93], [1.77, 2.44, 17.94], [4.47, 7.36, 17.99], [4.48, 12.24, 18.0], [7.37, 6.17, 18.6], [7.37, 11.04, 18.61], [3.12, 9.71, 19.37], [3.13, 4.85, 19.39], [0.2, 3.6, 20.01], [0.21, 8.49, 20.01], [6.04, 3.68, 20.07], [6.02, 8.56, 20.08], [3.13, 7.38, 20.69], [3.12, 2.49, 20.69], [7.38, 5.94, 21.39], [7.39, 10.92, 21.41], [1.73, 4.74, 21.91], [1.76, 9.65, 21.93], [4.54, 4.93, 22.09], [7.45, 6.04, 3.74], [7.5, 10.93, 3.78], [3.24, 6.0, 3.82], [3.22, 10.88, 3.83], [7.49, 4.86, 5.86], [7.5, 9.69, 5.84], [3.2, 9.65, 5.89], [3.26, 4.8, 5.93], [7.54, 13.38, 7.96], [7.52, 8.62, 8.05], [3.24, 8.47, 8.07], [3.29, 3.56, 8.03], [3.22, 2.3, 10.17], [3.28, 7.14, 10.19], [7.45, 7.53, 10.26], [6.17, 9.04, 12.06], [6.12, 4.28, 12.2], [1.03, 7.35, 13.67], [1.06, 2.46, 13.7], [5.24, 7.43, 13.78], [5.21, 12.28, 13.8], [0.98, 8.56, 15.83], [1.0, 3.68, 15.86], [5.24, 8.6, 15.93], [5.23, 3.73, 15.92], [0.99, 9.76, 17.93], [1.0, 4.89, 17.95], [5.24, 4.92, 18.0], [5.24, 9.8, 18.0], [1.0, 1.22, 20.02], [0.99, 6.1, 20.02], [5.26, 6.14, 20.07], [5.26, 11.0, 20.08], [5.88, 12.88, 9.92]]}, "notes_on_the_results": {"doubts": ["For Pd in place of Cu, with one Cu vacancy, at the boundary: its route along [1-10] passes a form with an atom on another element's site, and such routes weren't sought systematically.", "For Pd in place of Cu, with one Cu vacancy, at the boundary: its route along [11-1] passes a form with an atom on another element's site, and such routes weren't sought systematically.", "For Pd in place of Cu, with one Cu vacancy, in the perfect crystal: its route in any direction passes a form with an atom on another element's site, and such routes weren't sought systematically."]}, "run_times": ["search for forms and paths on the learned potential PET-MAD, 3 runs (137 atoms): 35 to 5,168 s each on 16 vCPUs (AMD EPYC 9755, Intel Xeon).", "r²SCAN relaxations of forms, paths and saddles in the DFT code, 24 runs (137 atoms): 9 to 207 s each on one H100.", "force constants on the learned potential PET-MAD, from which DFT's optimiser starts, 19 runs (137 atoms): 33 to 478 s each on 8 vCPUs (AMD EPYC, AMD EPYC 9755, Intel Xeon).", "search for forms and paths on the learned potential PET-MAD, 19 runs (95 to 137 atoms): 2 to 2,648 s each on 8 vCPUs (AMD EPYC, AMD EPYC 9755, Intel Xeon).", "r²SCAN single point, with a search for lower electronic states, in the DFT code, 10 runs (137 atoms): 28 to 45 s each on one H100.", "PBEsol stresses of the perfect crystal, for its lattice, in the DFT code (6 atoms): 51 s on 16 vCPUs (AMD EPYC).", "PBEsol single point, with a search for lower electronic states, in the DFT code, 4 runs (137 atoms): 16 to 19 s each on one H100.", "RPBE stresses of the perfect crystal, for its lattice, in the DFT code (6 atoms): 49 s on 16 vCPUs (AMD EPYC).", "RPBE single point, with a search for lower electronic states, in the DFT code, 5 runs (137 to 138 atoms): 16 to 29 s each on one H100.", "r²SCAN single point, with a search for lower electronic states, in the DFT code (138 atoms): 25 s on one H200.", "PBEsol single point, with a search for lower electronic states, in the DFT code (138 atoms): 15 s on one H200.", "r²SCAN relaxations of forms, paths and saddles in the DFT code, 8 runs (95 atoms): 198 to 485 s each on 8 vCPUs (AMD EPYC 9755).", "r²SCAN single point, with a search for lower electronic states, in the DFT code, 8 runs (95 to 96 atoms): 247 to 554 s each on 8 vCPUs (AMD EPYC, AMD EPYC 9755).", "PBEsol single point, with a search for lower electronic states, in the DFT code, 3 runs (95 to 96 atoms): 120 to 208 s each on 8 vCPUs (AMD EPYC, AMD EPYC 9755).", "RPBE single point, with a search for lower electronic states, in the DFT code, 3 runs (95 to 96 atoms): 129 to 166 s each on 8 vCPUs (AMD EPYC, AMD EPYC 9755)."]}